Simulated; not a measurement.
{"formula": "KEuGeS4", "space_group": "P2_1", "property": "relaxed structure and ground state", "method": {"name": "rVV10", "program": "VASP 6.6.1", "in_general": "The crystal is relaxed with density functional theory in VASP, a plane-wave PAW code, using rVV10, a nonlocal van der Waals functional, with spin. DFT starts from a learned potential's guess (PET-MAD or PET-OMat) where that lies near the starting structure, and from the starting structure too where the guess goes far. A few collinear magnetic orders are tried wherever a moment survives, and the relaxation keeps the starting symmetry unless such an order lowers it. All this is at 0 K, for perfectly ordered crystals, without zero-point energy, spin–orbit coupling or a Hubbard U. VASP gives the energies, forces and stresses, and our own optimiser moves the atoms and the cell, with the stress corrected for the finite cutoff.", "caveats": ["The ground state's runs didn't search the filling of the open d or f shell, so a state of lower energy, perhaps with a gap, may have been missed."]}, "caution": "Some of these results are doubtful; see the notes after them.", "structure": {"cell": {"a": 6.707, "b": 6.656, "c": 8.568, "beta": 107.99}, "sites": [["K", "2a", 0.2307, 0, 0.4353], ["Eu", "2a", 0.2667, 0.9761, 0.9423], ["Ge", "2a", 0.2809, 0.5174, 0.1872], ["S", "2a", 0.0749, 0.5711, 0.9276], ["S", "2a", 0.083, 0.5236, 0.3524], ["S", "2a", 0.4705, 0.259, 0.7662], ["S", "2a", 0.4844, 0.242, 0.2181]], "relaxed_in": "rVV10", "starting_structure": "a measured one from the Crystallography Open Database", "before_relaxation": {"space_group": "P2_1", "cell": {"a": 6.51, "b": 6.649, "c": 8.603, "beta": 107.8}, "sites": [["K", "2a", 0.2329, 0, 0.4361], ["Eu", "2a", 0.2698, 0.9822, 0.9475], ["Ge", "2a", 0.2792, 0.5165, 0.1792], ["S", "2a", 0.0729, 0.5746, 0.927], ["S", "2a", 0.0792, 0.5187, 0.3411], ["S", "2a", 0.4741, 0.2554, 0.7753], ["S", "2a", 0.4843, 0.2459, 0.2084]]}}, "values": {"volume_Å3_per_atom": 25.98, "density_g_per_cm3": 3.58, "formation_energy_eV_per_atom": -1.187, "band_gap_eV": 0.0, "magnetic_order": "ferromagnetic", "net_spin_moment_μB_per_formula_unit": 6.01, "largest_atomic_spin_moment_μB": 6.36}, "measured": ["Measured at 167 K: a = 6.510 Å, b = 6.649 Å, c = 8.603 Å and β = 107.80° (Evenson and Dorhout, Inorganic Chemistry, 2001; COD 4319635). The relaxed volume is 2.6% larger. In the measured cell, the relaxed fractional coordinates put every atom within 0.10 Å of its measured place."], "notes_on_the_results": {"notes": ["Relaxed KEuGeS₄: space group P2_1, 14 atoms in the primitive cell, 25.98 Å³ per atom, 3.58 g/cm³", "Neighbours: K has 8 S at 3.18 to 3.63 Å. Eu has 7 S at 2.88 to 2.99 Å. Ge has 4 S (1 at 2.22, 2 at 2.25 and 1 at 2.26 Å) [GeS₄ tetrahedron, angles 100 to 115°]. S1 has 1 Ge at 2.25 Å, 2 Eu at 2.91 and 2.97 Å and 1 K at 3.19 Å. S2 has 1 Ge at 2.22 Å, 1 Eu at 2.88 Å and 3 K (1 at 3.18, 1 at 3.33 and 1 at 3.63 Å). S3 and S4 have 1 Ge at 2.25 to 2.26 Å, 2 Eu at 2.92 to 2.99 Å and 2 K at 3.28 to 3.45 Å. The shortest Eu–Ge distance is 3.50 Å and K–Ge 3.83 Å.", "Formation energy: −1.187 eV per atom, from bcc K (space group Im-3m), bcc Eu (space group Im-3m, antiferromagnetic in rVV10), Ge (space group Fd-3m) and orthorhombic S₈ (space group Fddd).", "A moment of about 6 μB marks Eu as trivalent, or nearly so. The real trivalent ion has no moment in its ground state, since its orbital moment, which is left out here, cancels its spin. Functionals also tend to put its one empty majority-spin 4f level too low, which can make a gap far too narrow.", "Magnetism: undecided, since the lowest states are too close to rank with confidence. One has opposed spins and no net moment, and the results here are for another, which is ferromagnetic, with a net moment of 6.01 μB per formula unit (μ₀M = 0.385 T). The moments within atomic spheres, whose radii are about 0.4 of each atom's shortest bond and so grow with it, are Eu 6.36, S1 −0.07, S2 −0.05, S3 −0.09, S4 −0.09 μB.", "This is the lowest state found from ten collinear starts. On the structure relaxed from parallel spins, rougher runs with fewer k-points give the states these energies in meV per Eu, by the share of Eu–Eu pairs that are opposed: parallel, 0; none at 4.46 Å, none at 5.20 Å, none at 6.71 Å and all at 8.04 Å, +3.2; none at 4.46 Å, all at 5.20 Å, all at 6.71 Å and none at 8.04 Å, +10.4; half at 4.46 Å, half at 5.20 Å, none at 6.71 Å and half at 8.04 Å, +10.4; all at 4.46 Å, none at 5.20 Å, all at 6.71 Å and all at 8.04 Å, +12.1. With the full k-points, and relaxed only where that promised a gain, the best other state lies 3.2 meV per Eu higher. The list leaves out further states, from +11.7 up.", "Band gap (rVV10): none, as the valence and conduction bands overlap, by at least 0.17 eV. The density of states at the Fermi level, averaged over about 0.1 eV, is 0.72 per eV per atom. Its spin polarisation is 94%, in favour of the majority spin. It is on the verge of being a half-metal, and isn't counted as one: the minority spin has a gap of 2.33 eV, with the Fermi level within 0.05 eV of its lower edge. But rVV10 puts europium's filled 4f states too high, which often closes a gap, and makes what is said of the two spins unreliable. The electrons here nearly fill whole bands, so the real crystal may well be a semiconductor."], "on_the_method": {"caveats": ["A moment of about 6 μB marks Eu as trivalent, or nearly so. The real trivalent ion has no moment in its ground state, since its orbital moment, which is left out here, cancels its spin. Functionals also tend to put its one empty majority-spin 4f level too low, which can make a gap far too narrow.", "The density of states at the Fermi level, averaged over about 0.1 eV, is 0.72 per eV per atom. Its spin polarisation is 94%, in favour of the majority spin. It is on the verge of being a half-metal, and isn't counted as one: the minority spin has a gap of 2.33 eV, with the Fermi level within 0.05 eV of its lower edge. But rVV10 puts europium's filled 4f states too high, which often closes a gap, and makes what is said of the two spins unreliable."]}}, "run_times": {"this_calculation": ["VASP, rVV10 single point, 8 runs (14 atoms, spin-polarised): from 2.5 min (18 k-points, light settings) to 8.4 min (120 k-points) on 16 vCPUs, summing to 34 min.", "VASP, rVV10 single point, 9 runs (28 atoms, spin-polarised): from 5.2 min (40 k-points, light settings) to 16 min (36 k-points, light settings) on 32 vCPUs, summing to 85 min.", "The learned potential PET-OMat, finite-difference Hessian to precondition DFT's relaxation (14 atoms): 8 s on 4 vCPUs (AMD EPYC).", "VASP, rVV10 relaxation (14 atoms, 60 k-points, spin-polarised, 6 steps): 37 min on 16 vCPUs (AMD EPYC).", "VASP, rVV10 single point with band energies (14 atoms, 120 k-points, bands at 180 k-points, spin-polarised): 27 min on 16 vCPUs (AMD EPYC).", "Together these used 71 vCPU-hours."]}}